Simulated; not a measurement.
{"formula": "InAlSb2", "space_group": "P-4m2", "property": "point defect", "of": {"defect": "Mg on Al's site"}, "method": {"name": "HSE06 supercell at one k-point, with the atoms held where r²SCAN+rVV10 left them after a search in PBEsol, and corrected for its size", "program": "VASP 6.6.1, with our DFT code for the band gap and the permittivities, and pydefect 0.10.1 for the correction", "known_error": "Only two deep acceptors' levels were checked, which were 0.06 and 0.13 eV deeper than measured."}, "notes": ["Charges from +1 to −1 were calculated, in a supercell of 48 atoms whose images lie 11.8 Å apart. There, at one mean-value k-point, away from Γ, VASP relaxed eight defect structures with PBEsol, and then, with r²SCAN+rVV10, the best at each charge that the defect held. A relaxation stops, often at its first step in the second functional, once it is predicted to gain under 4 meV more in the first or 8 meV in the second, and that gain is counted. One that runs out of steps may have up to 50 meV left. The size correction (after Kumagai and Oba) uses a static permittivity of 13.5 to 13.8 by axis.", "Only the nearest neighbours are listed, so longer bonds may be left out.", "A shallow level's depth isn't the hybrid's own, since the model takes its mass and permittivity from the study in r²SCAN.", "The remaining notes are on the crystal's structure and ground state.", "Without spin–orbit coupling, a narrow gap in r²SCAN+rVV10 of a compound of Sb, Te, Hg or Tl can be too wide as well as too narrow.", "With spin–orbit coupling a gap in r²SCAN+rVV10 is usually too narrow, so it needn't be nearer the real one than the gap without."], "values": {"host_band_gap_eV": 1.26, "stable_charges": [0, -1], "transition_levels": [{"charges": "0/-1", "above_valence_band_eV": 0.03, "below_conduction_band_eV": 1.23, "kind": "shallow acceptor"}]}, "structure": {"cell": {"a": 4.476, "c": 6.34}, "sites": [["In", "1a", 0, 0, 0], ["Al", "1c", 0.5, 0.5, 0.5], ["Sb", "2g", 0, 0.5, 0.2669]], "relaxed_in": "r²SCAN+rVV10", "starting_structure": "a calculated one from the Materials Project"}, "ground_state": {"method": "r²SCAN+rVV10", "program": "our DFT code", "energy_above_hull_meV_per_atom": 8, "magnetic_order": "none"}, "notes_on_the_results": {"notes": ["VASP then ran HSE06 on two of the defect's structures and on the perfect cell, with the atoms held. Those are the states that were stable in r²SCAN or might become so, and the hybrid hasn't tested any other charge. The valence-band top is the perfect cell's highest level, moved by r²SCAN's step from its k-point to the true top, and the gap of 1.3 eV is HSE06's by our DFT code. These values leave out spin–orbit coupling, which narrows the ground state's gap by 0.22 eV.", "As the Fermi level rises through the gap, the defect's charge goes from 0 to −1. (0/−1) is shallow: no deeper state of its hole was found, and a hydrogen-like model with a calculated band mass of 0.35 free-electron masses binds it by roughly 0.026 eV. No positive state was found to be stable in the gap.", "Counting from the valence-band top, the study from r²SCAN+rVV10's energies, in the same gap, has (0/−1) shallow, about 0.026 eV from the valence-band top by a hydrogen-like model.", "At a charge of −1, it has 4 Sb at 2.77 Å, where Al had 4 Sb at 2.68 Å.", "The remaining notes are on the crystal's structure and ground state.", "The crystal lies 8 meV per atom above another structure of this formula, one from Alexandria in space group I-42d."]}, "run_times": {"this_property": ["Our DFT code, r²SCAN single point, 2 runs (4 atoms): 3 s (294 k-points) and 6 s (72 k-points) on 4 vCPUs.", "Our DFT code, r²SCAN single point with band energies, 3 runs (4 atoms): from 4 s (245 k-points, bands at 4 k-points) to 13 s (72 k-points, bands at 66 k-points) on 4 vCPUs (Intel Xeon), summing to 27 s.", "Our DFT code, HSE06 single point with band energies (4 atoms, 108 k-points, bands at 2 k-points): 17 s on 16 vCPUs (AMD EPYC).", "Our DFT code, r²SCAN DFPT Γ-point phonons, permittivity and Born charges with their ground state (4 atoms, 245 k-points, further k-points of its own for the field's response): 78 s on 4 vCPUs (Intel Xeon Platinum 8488C).", "pydefect, finite-size charge corrections, 9 runs: 2 to 3 s each on 4 vCPUs (AMD EPYC), summing to 20 s.", "Its runs, timed or not, include those on the perfect crystal, and the semilocal search for the defect's structures."]}}